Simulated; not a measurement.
{"material": "amorphous As₄₉Te₅₁", "family": "selector and phase-change alloys", "design": {"base": "Te", "second": "As", "second_percent": 49, "third": null, "third_percent": 0, "fourth": null, "fourth_percent": 0}, "nominal_atomic_percent": {"As": 49.0, "Te": 51.0}, "method": "One cell of this glass, which learned potentials quenched from the melt and DFT then relaxed. One cell's values scatter about the glass's. The melts were cooled under a load, which was chosen to bring six trial glasses near their measured densities. So fast a quench leaves more disorder than a real glass has, and the composition may really crystallise or unmix. VASP then calculated the cells in r²SCAN+rVV10 at one k-point, without spin. A cell counts as relaxed if no force is over 0.15 eV/Å. A learned potential proposes how the ions follow a strain or a field, and directions in which it slides are pinned. That can leave one cell's modulus a fifth too high. The moduli are Voigt's averages, an upper bound. Neighbours are counted within 0.4 Å of the sum of their covalent radii but not across four-membered rings, and their means are over the atoms. The mean bond length averages each kind of bond's median. The formation energy is from the elements' crystals and molecules, whose runs had their own cutoff and k-meshes, with no correction. The electrons' responses are plain r²SCAN's. The spectrum is of independent electrons on a finer mesh, with the empty bands raised by HSE06's shift. Tauc's line is fitted where α is 100,000 to 400,000 per cm. The index is at 1550 nm, from that spectrum alone. The index leaves out the defects' absorption, below the Tauc gap or under 0.25 eV in r²SCAN. A nearly gapless cell's index can be a fifth from the others'.", "check_against_measurements": {"summary": "Against measurements on chalcogenide films and glasses, this method's mean error, and its root-mean-square error in a change, were: density 3% low and 4% (32 cases, and 1 with no value); Young's modulus 14% low and 20% (32 cases); index 7% high and 11% (18 cases); dielectric constant κ 4% high and 24% (8 cases, and 2 with no value); Tauc gap 22% low and 29% (27 cases). Over amorphous materials of all sorts, they were 1% high and 2% for 50 bond lengths, and 1% high and 13% for 53 coordination numbers. Between like materials the Tauc gap did no better than predicting no change. There were too few cases to judge dielectric constant κ. No formation energy or thermal conductivity was compared.", "properties": {"density": {"bar": "met", "least_change_taken_as_resolved": "10%"}, "Young's modulus": {"bar": "missed, with an error in a change of 20%, against a bar of 13% and 44% for predicting no change", "least_change_taken_as_resolved": "22%"}, "refractive index": {"bar": "missed, with an error in a change of 11%, against a bar of 3.5% and 22% for predicting no change", "least_change_taken_as_resolved": "13%"}, "mean bond length": {"bar": "missed, with an error in a change of 2.7% among films, against a bar of 2% and 22% for predicting no change", "least_change_taken_as_resolved": "4%"}, "mean coordination number": {"bar": "missed, with an error in a change of 13% (15% among films), against a bar of 10% and 69% for predicting no change", "least_change_taken_as_resolved": "17%"}}, "failed": {"Tauc gap, between like materials": "an error in a change of 29%, against a bar of 9% and 24% for predicting no change"}}, "atoms_in_the_cell": {"As": 48, "Te": 50}, "density_g_per_cm3": 5.426, "youngs_modulus_gpa": 19.971, "mean_coordination": 2.551, "mean_bond_length_angstrom": 2.639, "formation_energy_ev_per_atom": 0.119, "bulk_modulus_gpa": 16.25, "shear_modulus_gpa": 7.71, "failures": [], "structure_from_the_learned_potential": {"cubic_cell_side_angstrom": 14.484, "positions_angstrom": {"As": [[9.869, 6.327, 0.866], [2.784, 1.082, 1.581], [7.72, 10.491, 8.484], [5.813, 1.913, 7.045], [1.495, 0.758, 13.362], [6.505, 2.413, 9.373], [8.287, 14.28, 7.334], [6.934, 9.372, 10.559], [2.981, 0.177, 5.56], [11.185, 5.861, 6.199], [14.175, 3.94, 9.087], [4.141, 7.472, 4.176], [14.406, 12.607, 5.909], [6.213, 13.552, 10.368], [9.595, 2.879, 14.086], [14.482, 3.073, 14.24], [3.538, 11.221, 9.596], [1.504, 9.147, 7.116], [12.489, 4.46, 0.255], [3.443, 8.922, 8.601], [2.078, 8.143, 10.555], [14.282, 7.469, 0.164], [10.056, 8.768, 12.385], [13.57, 5.839, 1.976], [8.514, 7.193, 11.144], [10.976, 13.378, 5.208], [9.625, 1.562, 6.244], [10.645, 0.757, 13.303], [11.539, 7.107, 2.577], [2.053, 7.282, 2.845], [1.141, 10.398, 10.651], [1.318, 5.551, 8.205], [8.14, 0.531, 9.677], [6.955, 13.467, 1.81], [11.262, 9.793, 10.414], [10.437, 0.323, 2.594], [4.272, 2.436, 0.129], [5.405, 7.996, 2.056], [0.05, 10.699, 8.444], [8.429, 5.365, 2.704], [10.734, 2.408, 8.283], [8.276, 10.506, 12.318], [3.054, 2.44, 12.416], [6.485, 9.488, 6.578], [1.186, 13.728, 4.098], [10.136, 12.508, 7.381], [12.879, 0.052, 6.284], [1.882, 2.373, 6.006]], "Te": [[4.691, 10.112, 11.719], [5.952, 6.087, 9.117], [1.319, 4.441, 12.418], [14.211, 0.164, 11.5], [0.85, 1.692, 8.376], [12.308, 2.152, 11.803], [12.649, 9.221, 1.19], [4.668, 4.886, 3.943], [13.908, 1.203, 3.954], [8.818, 4.243, 8.686], [9.929, 4.867, 11.238], [6.752, 7.119, 13.243], [4.258, 0.682, 9.679], [7.425, 2.871, 12.606], [14.31, 7.389, 9.325], [3.185, 7.753, 0.519], [8.122, 7.819, 3.661], [12.046, 13.459, 8.875], [9.4, 12.606, 1.542], [5.893, 5.458, 1.394], [0.889, 9.639, 3.393], [8.081, 10.928, 4.952], [1.673, 11.471, 14.451], [8.746, 8.689, 0.885], [13.841, 10.272, 12.489], [6.299, 13.023, 4.392], [12.761, 6.258, 12.826], [5.971, 11.33, 0.647], [1.706, 3.53, 1.776], [3.957, 3.789, 7.055], [11.099, 9.626, 6.196], [0.826, 5.535, 5.602], [12.152, 11.349, 4.037], [5.989, 0.662, 13.474], [9.964, 12.041, 10.969], [1.474, 12.913, 8.108], [10.952, 4.457, 3.997], [5.649, 12.264, 8.112], [7.674, 3.32, 5.721], [2.747, 10.6, 5.278], [2.859, 13.128, 12.587], [12.642, 3.722, 6.87], [4.86, 5.74, 11.612], [8.584, 2.13, 1.897], [9.872, 8.372, 8.631], [7.546, 7.106, 6.457], [3.664, 12.007, 1.978], [12.358, 0.626, 0.824], [13.154, 7.539, 5.672], [4.484, 1.255, 3.647]]}}, "structure_relaxed_by_dft": {"cubic_cell_side_angstrom": 14.507, "positions_angstrom": {"As": [[9.962, 6.444, 0.915], [2.735, 1.206, 1.51], [7.589, 10.358, 8.478], [5.841, 1.778, 6.997], [1.45, 0.722, 13.306], [6.505, 2.393, 9.323], [8.234, 14.323, 7.325], [6.865, 9.125, 10.49], [2.905, 0.136, 5.439], [11.199, 5.858, 6.128], [14.095, 3.918, 9.176], [4.13, 7.466, 4.251], [14.336, 12.611, 5.74], [6.29, 13.544, 10.417], [9.593, 2.869, 14.095], [14.402, 3.095, 14.17], [3.568, 11.216, 9.631], [1.345, 9.359, 7.072], [12.486, 4.639, 0.13], [3.302, 8.959, 8.535], [1.934, 8.222, 10.519], [14.445, 7.662, 14.501], [10.161, 8.66, 12.501], [13.754, 5.986, 1.773], [8.725, 7.03, 11.313], [10.832, 13.35, 5.197], [9.646, 1.555, 6.241], [10.613, 0.72, 13.364], [11.74, 7.249, 2.496], [2.117, 7.293, 2.789], [1.124, 10.524, 10.651], [1.275, 5.559, 8.377], [8.174, 0.56, 9.695], [6.99, 13.248, 1.854], [11.355, 9.61, 10.458], [10.43, 0.345, 2.619], [4.204, 2.546, 0.018], [5.603, 7.845, 2.225], [0.086, 11.094, 8.422], [8.705, 5.381, 2.853], [10.729, 2.429, 8.305], [8.27, 10.276, 12.295], [2.943, 2.45, 12.345], [6.288, 9.362, 6.606], [1.047, 13.858, 3.942], [10.045, 12.51, 7.452], [12.803, 0.032, 6.232], [1.803, 2.329, 6.01]], "Te": [[4.747, 9.916, 11.737], [5.849, 6.16, 9.369], [1.228, 4.478, 12.352], [14.182, 0.065, 11.477], [0.718, 1.632, 8.397], [12.268, 2.057, 11.788], [12.701, 9.304, 1.014], [4.536, 4.828, 4.059], [13.827, 1.348, 3.926], [8.837, 4.247, 8.709], [10.206, 4.809, 11.167], [6.994, 6.96, 13.384], [4.327, 0.686, 9.777], [7.431, 2.804, 12.559], [14.242, 7.514, 9.217], [3.416, 7.793, 0.55], [8.227, 7.833, 3.793], [11.992, 13.621, 8.814], [9.502, 12.546, 1.657], [5.999, 5.259, 1.601], [0.949, 9.668, 3.295], [7.943, 10.928, 5.115], [1.708, 11.496, 14.418], [8.977, 8.88, 1.121], [13.795, 10.506, 12.432], [6.288, 13.084, 4.462], [12.93, 6.404, 12.691], [5.917, 11.027, 0.959], [1.447, 3.552, 1.814], [3.921, 3.648, 7.079], [11.215, 9.664, 6.426], [0.949, 5.552, 5.772], [12.392, 11.489, 4.117], [5.926, 0.75, 13.596], [10.003, 11.819, 11.009], [1.876, 12.997, 8.086], [11.225, 4.468, 3.897], [5.696, 12.275, 8.173], [7.676, 3.266, 5.657], [2.711, 10.679, 5.198], [2.829, 13.141, 12.46], [12.669, 3.761, 6.892], [4.809, 5.977, 11.855], [8.552, 2.071, 1.842], [9.872, 8.306, 8.608], [7.352, 6.973, 6.483], [3.632, 12.396, 1.796], [12.354, 0.726, 0.874], [13.172, 7.58, 5.767], [4.447, 1.366, 3.559]]}}, "run_times": ["melt and quench on a learned NEP in LAMMPS, and an anneal on PET-MAD-S 1.6, 6 runs (98 to 102 atoms): 753 to 1,210 s each on 4 vCPUs (AMD EPYC, Intel Xeon).", "r²SCAN+rVV10 relaxation in VASP, 6 runs (98 to 102 atoms): 652 to 1,236 s each on 16 vCPUs (AMD EPYC, Intel Xeon).", "a step, with no result, 4 runs: 66 to 7,119 s each on 16 vCPUs (AMD EPYC).", "r²SCAN+rVV10 elastic constants in VASP, 6 runs (98 to 102 atoms): 746 to 1,625 s each on 16 vCPUs (AMD EPYC, Intel Xeon).", "HSE06 levels in VASP, 4 runs (98 to 102 atoms): 156 to 276 s each on 16 vCPUs (AMD EPYC).", "r²SCAN optical spectrum in VASP, 4 runs (98 to 102 atoms): 393 to 865 s each on 16 vCPUs (AMD EPYC, Intel Xeon)."]}